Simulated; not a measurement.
{"formula": "BiSb7", "space_group": "Pm", "property": "relaxed structure and formation energy", "method": {"name": "r²SCAN+rVV10", "program": "dft"}, "notes": ["A learned potential took the relaxation's first steps, and DFT finished it. No distortion of lower symmetry was looked for, except any that an order of spins or orbitals brings, so the crystal may be unstable against one.", "The hull is built from a list of measured and predicted phases of these elements, in the same method. Most of those were relaxed by a learned potential and then loosely by DFT, which in a few left the potential's cell as it was.", "Without spin–orbit coupling, which lowers free atoms of Tl, Pb, Bi and Po, the cohesive energy is too high.", "The states at the Fermi level are averaged over about 0.1 eV.", "A label such as Sb1 counts that element's sites, in the structure's order.", "The formation energy is relative to rhombohedral Bi and rhombohedral Sb.", "Our list of phases has no other structure of this formula, so none was compared."], "values": {"formation_energy_eV_per_atom": 0.003, "energy_above_hull_meV_per_atom": null, "cohesive_energy_eV_per_atom": 2.76, "band_gap_eV": 0.0, "states_at_fermi_level_per_eV_per_atom": 0.06, "unenhanced_sommerfeld_coefficient_mJ_per_K2_per_mol_of_atoms": 0.15, "density_g_per_cm3": 7.02, "volume_Å3_per_atom": 31.39, "magnetic_order": "none", "formation_energy_with_spin_orbit_eV_per_atom": 0.008, "band_gap_with_spin_orbit_eV": 0.0, "states_at_fermi_level_with_spin_orbit_per_eV_per_atom": null, "dimensions_of_bonding": 3, "is_polar": true, "nearest_neighbours_Å": {"Sb–Sb": 2.91, "Bi–Sb": 2.99}, "neighbours": {"Bi": "6 Sb at 2.99 to 3.45 Å [octahedron, uneven bonds, angles 78 to 96°]", "Sb1 and Sb2": "6 Sb (3 at 2.92 and 3 at 3.34 to 3.42 Å) [octahedron, uneven bonds, angles 79 to 96°]", "Sb3": "4 Sb (2 at 2.92 and 2 at 3.45 Å) and 2 Bi at 3.00 and 3.35 Å", "Sb4 and Sb5": "6 Sb (3 at 2.91 to 2.92 and 3 at 3.41 to 3.45 Å) [octahedron, uneven bonds, angles 78 to 96°]", "Sb6": "4 Sb (1 at 2.91, 2 at 3.34 and 1 at 3.42 Å) and 2 Bi at 2.99 Å", "Sb7": "4 Sb (3 at 2.92 and 1 at 3.44 Å) and 2 Bi at 3.45 Å"}, "lowest_mixture_of_other_formulas": null, "energy_above_that_mixture_meV_per_atom": null}, "structure": {"cell": {"a": 6.314, "b": 4.352, "c": 9.16, "beta": 93.98}, "sites": [["Bi", "1a", 0, 0, 0], ["Sb", "1a", 0.0042, 0, 0.5031], ["Sb", "1a", 0.468, 0, 0.5347], ["Sb", "1a", 0.4765, 0, 0.0381], ["Sb", "1b", 0.5038, 0.5, 0.7478], ["Sb", "1b", 0.5065, 0.5, 0.2513], ["Sb", "1b", 0.9661, 0.5, 0.7763], ["Sb", "1b", 0.9688, 0.5, 0.2901]], "relaxed_in": "r²SCAN+rVV10", "before_relaxation": {"source": "a calculated one from the Open Quantum Materials Database", "space_group": "Pm", "cell": {"a": 6.368, "b": 4.398, "c": 9.302, "beta": 93.52}, "sites": [["Bi", "1a", 0, 0, 0], ["Sb", "1a", 0.0062, 0, 0.5053], ["Sb", "1a", 0.4726, 0, 0.5368], ["Sb", "1a", 0.4812, 0, 0.0415], ["Sb", "1b", 0.5027, 0.5, 0.749], ["Sb", "1b", 0.509, 0.5, 0.2537], ["Sb", "1b", 0.9679, 0.5, 0.7777], ["Sb", "1b", 0.9747, 0.5, 0.2931]]}}, "notes_on_the_results": {"notes": ["The values with spin–orbit coupling rest on a further run, with no atom moved. All the others leave it out. Its states at the Fermi level have no value with spin–orbit coupling, since the further runs, on their own k-points, don't agree well enough with the ground state.", "The relaxed crystal is itself among the listed phases, one from OQMD.", "No moments survive from a start with parallel spins.", "It has no gap, as the valence and conduction bands overlap, by at least 0.30 eV.", "With spin–orbit coupling it has no gap, as the valence and conduction bands overlap by at least 0.32 eV. Without it there is none, as they overlap by at least 0.30 eV. The two overlaps come from different k-points, so a change in them needn't all be the coupling's."], "on_the_method": {"known_error": "On compounds with a large volume per atom in our tests, it missed measured formation enthalpies by 0.06 eV per atom and volumes by 1.7% on average. Its competing phases and elements may have used any of our builds. Put on one zero, their energies agreed within 0.13 meV per atom in nine of ten, but about one magnetic run in fifty ended in another state."}}, "run_times": {"relaxation_and_ground_state": ["The learned potential PET-MAD, first guess at the structure, which DFT may not use (8 atoms): 13 s on 4 vCPUs (AMD EPYC).", "r²SCAN+rVV10 single point, 2 runs (8 atoms): 13 s (120 k-points, light settings) and 22 s (36 k-points, spin-polarised) on 4 vCPUs.", "r²SCAN+rVV10 single point (8 atoms, 120 k-points, spin-polarised, light settings): 12 s on 16 vCPUs (AMD EPYC).", "r²SCAN+rVV10 relaxation, 3 runs (8 atoms): from 16 s (144 k-points, 6 steps) to 43 s (360 k-points, 8 steps) on 16 vCPUs (AMD EPYC), summing to 77 s.", "r²SCAN+rVV10 single point with band energies, 3 runs (8 atoms, 196 k-points): from 13 s (bands at 65 k-points) to 20 s (bands at 270 k-points) on 16 vCPUs (AMD EPYC), summing to 47 s.", "r²SCAN+rVV10 single point with density of states (8 atoms, 80 k-points, 640-point k-mesh for the density of states): 13 s on 16 vCPUs (AMD EPYC).", "r²SCAN+rVV10+SOC single point with density of states (8 atoms, 80 k-points, 640-point k-mesh for the density of states): 53 s on 16 vCPUs (AMD EPYC).", "r²SCAN+rVV10+SOC single point with band energies (8 atoms, 80 k-points, bands at 14 k-points): 21 s on 16 vCPUs (AMD EPYC).", "Together these used 63 vCPU-minutes."]}}